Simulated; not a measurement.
{"formula": "Ba2MnSi2O7Cl", "space_group": "P4bm", "property": "refractive index and optical absorption", "method": {"name": "r²SCAN+U by independent particles, moved to HSE06's gap, without excitons, local fields, phonons or spin–orbit coupling", "program": "dft", "known_error": "We have no test on magnets, and in our tests on 54 other crystals with direct gaps over 1.2 eV, it missed the refractive index measured below the gap by 3% on average."}, "notes": ["In a magnet one shift for all transitions is crude, and those within an ion's own shell, which colour many such crystals, are missing.", "The onsets share the error of HSE06's gap. In our tests on 44 magnetic insulators of 3d metals, HSE06 missed the measured gap, mostly an edge of absorption, by 0.7 eV on average, and was usually too wide.", "The remaining notes are on the crystal's structure and ground state.", "In our tests on oxides, the gap in r²SCAN with a U missed measured ones by 0.5 eV on average, and was about as often too wide as too narrow.", "r²SCAN+U can choose the wrong magnetic order, or give one to a crystal that really has none."], "caution": "The crystal's structure or ground state is in some doubt; see the notes after the results.", "structure": {"cell": {"a": 8.519, "c": 5.428}, "sites": [["Ba", "4c", 0.1699, 0.6699, 0], ["Mn", "2a", 0, 0, 0.3813], ["Si", "4c", 0.3703, 0.8703, 0.4778], ["O", "2b", 0.5, 0, 0.3693], ["O", "4c", 0.3703, 0.8703, 0.7712], ["O", "8d", 0.0791, 0.2074, 0.3415], ["Cl", "2a", 0, 0, 0.8513]], "relaxed_in": "r²SCAN+U (U = 1.7 eV on Mn)", "starting_structure": "a measured one from the Crystallography Open Database"}, "values": {"refractive_index_at_long_wavelengths": 1.77, "electronic_permittivity": 3.15, "refractive_index_at_589_nm": 1.8, "refractive_index_at_589_nm_by_polarisation": {"across c": 1.82, "along c": 1.77}, "birefringence_at_long_wavelengths": 0.038, "birefringence_at_589_nm": 0.045, "abbe_number": 41, "onset_of_direct_absorption_at_1_per_μm_eV": 4.37, "onset_above_band_gap_eV": 0.26, "onset_of_direct_absorption_at_10_per_μm_eV": 5.17, "direct_absorption_at_589_nm_per_μm": 0, "efficiency_of_an_ideal_solar_cell_0.5_μm_thick_by_direct_absorption_percent": 0.0}, "ground_state": {"method": "r²SCAN+U", "program": "dft", "energy_above_hull_meV_per_atom": 0, "magnetic_order": "antiferromagnetic"}, "notes_on_the_results": {"notes": ["Every transition is moved up by 1.46 eV, which makes the least direct gap 4.15 eV, as in HSE06. The band gap in HSE06 is 4.11 eV, and without phonons nothing is absorbed between the two.", "The transition across r²SCAN+U's least direct gap is forbidden or nearly so: its Kane energy 2|p|²/m is under 0.01 eV. The first transition at that point whose mean Kane energy is 1 eV or more lies 1.05 eV higher.", "Some polarisation reaches 1 per μm at 4.36 eV, and at 5.86 eV all of them do, a spread of 1.50 eV. By axis, it is first reached at 4.36 eV across c and 5.86 eV along c.", "Up to 11 eV, the mean ε₂, smoothed by 0.1 eV, has 5 peaks, of which the lowest in energy and the most prominent are 0.50 at 4.5 eV, 0.83 at 5.3 eV, 1.7 at 6.1 eV and 1.5 at 7.5 eV.", "The remaining notes are on the crystal's structure and ground state.", "In rougher runs, whose k-points may differ, another magnetic order lies only 0.5 meV per Mn above the one that is given, and has a gap in r²SCAN+U that is about 0.5 eV narrower."]}, "run_times": {"this_property": ["HSE06 single point with band energies (52 atoms, 8 k-points, bands at 3 k-points, spin-polarised): 65 s on 32 vCPUs (AMD EPYC).", "r²SCAN+U single point with independent-particle optics (52 atoms, 54 k-points, 407 bands, k·p interpolation between the k-points, spin-polarised): 3.3 min on 16 vCPUs (AMD EPYC).", "r²SCAN+U single point with independent-particle optics (52 atoms, 54 k-points, 1 k-point for the optics, 143 empty bands, spin-polarised): 99 s on 16 vCPUs (AMD EPYC).", "Together these used 1.9 vCPU-hours."]}}